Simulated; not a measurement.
{"formula": "C2H8Cl2MnN4O2", "space_group": "Iba2", "property": "magnetic ordering temperature, exchange couplings and magnons", "method": {"name": "r²SCAN+rVV10 fit to collinear orders' energies, with a classical Monte Carlo", "program": "The DFT code and UppASD 6.0.2", "known_error": "On insulators in our tests, it came within a quarter of the measured ordering temperature for 8 of 17, and was mostly too high."}, "notes": ["These values belong to the calculated collinear order, which may well not be the real one, and another order would have others.", "The couplings are from the energies of collinear orders, with the relaxed crystal held. 10 runs were made, in cells of up to 76 atoms. The k-meshes have 15 to 32 points.", "The Curie–Weiss temperature is much rougher than an ordering temperature, and can have the wrong sign where couplings compete.", "A coupling's neighbours are the number of such pairs that an atom of its first site has, on average.", "With the same couplings, quantum spins S would have mean-field and Curie–Weiss temperatures (S + 1)/S times as large as these classical ones.", "For Cr, Mn, Fe and Ni, r²SCAN's couplings are about 1.2 to 2.2 times too strong (judging by Alaei et al., arXiv:2504.15764). Classical spins order too low, which partly hides that in the temperature.", "The remaining notes are on the crystal's structure and ground state.", "Without a U, the gap in r²SCAN+rVV10 of a compound with moments on an open d shell can be several times too narrow.", "r²SCAN+rVV10 can choose the wrong magnetic order, or give one to a crystal that really has none."], "caution": "Some of these results are doubtful; see the notes after them.", "structure": {"cell": {"a": 8.901, "b": 12.64, "c": 7.122}, "sites": [["Mn", "4a", 0, 0, 0.0004], ["C", "8c", 0.0717, 0.2411, 0.0105], ["O", "8c", 0.0207, 0.165, 0.5097], ["N", "8c", 0.0352, 0.3323, 0.0955], ["N", "8c", 0.2034, 0.2344, 0.9213], ["H", "8c", 0.0645, 0.3377, 0.6622], ["H", "8c", 0.1064, 0.3947, 0.0983], ["H", "8c", 0.2294, 0.1629, 0.866], ["H", "8c", 0.2117, 0.2133, 0.4453], ["Cl", "8c", 0.2076, 0.0108, 0.2486]], "relaxed_in": "r²SCAN+rVV10", "starting_structure": "a measured one from the Crystallography Open Database"}, "values": {"neel_temperature_K": null, "mean_field_temperature_K": 22, "curie_weiss_temperature_K": -29, "model_keeps_the_order": true, "magnon_bandwidth_meV": 2.0, "fastest_magnon_speed_km_per_s": 1.0, "mean_spins_with_what_they_induce_μB": {"Mn": 5.0}, "chief_couplings": [{"pair": "Mn–Mn", "distance_Å": 3.56, "neighbours": 2, "spins": "opposed", "J_meV": -3.3}, {"pair": "Mn–Mn", "distance_Å": 7.12, "neighbours": 2, "spins": "parallel", "J_meV": -0.42}]}, "ground_state": {"method": "r²SCAN+rVV10", "program": "dft", "energy_above_hull_meV_per_atom": 25, "magnetic_order": "antiferromagnetic"}, "notes_on_the_results": {"notes": ["They are fitted to E = −Σ J e·e over pairs of unit vectors, so a positive J favours parallel spins. There are 3 couplings, out to 7.7 Å, which take in those of longer bonds. Of the couplings, 1 is too small to tell from none, and taken as none. The fit misses the energies by 0.08 meV per spin, where those energies span 6.7 meV per spin. So large a misfit could hide weak couplings that matter, so the results are rough.", "All of one atom's couplings add up to: Mn +5.77 meV. In such a sum each counts as positive where it favours this order. In the model, parallel spins lie 6.6 meV per spin above this order, with the structure held.", "In the model this order is stable against every small turn, so no spiral, canting or other order lies lower.", "In a classical Monte Carlo (UppASD) it orders at 0.61 K, against 22 K in mean field. Its couplings of over a twentieth of the strongest join the spins only into chains. The Monte Carlo's figure then rests on what little holds the order together, and on the shape of the sample that was simulated, so it isn't given as a value. Whether and where the real crystal orders would also depend on quantum fluctuations and on the anisotropy, which is left out.", "The magnons are from linear spin-wave theory without anisotropy. The long waves' speed in the slowest direction couldn't be settled.", "The remaining notes are on the crystal's structure and ground state.", "Its volume ends 5% smaller than in the measured structure from which it began. The calculation leaves out thermal and zero-point expansion."]}, "run_times": {"this_property": ["r²SCAN+rVV10 single point, 10 runs (spin-polarised): from 16 s (38 atoms, 32 k-points) to 34 s (76 atoms, 16 k-points) on 16 vCPUs, summing to 4.2 min.", "UppASD, classical Heisenberg Monte Carlo temperature scan with the model's ground state and spin waves (2 spins and 4 couplings per cell, supercells of some thousands of spins): 32 s on 16 vCPUs (AMD EPYC).", "Together these used 75 vCPU-minutes."]}}